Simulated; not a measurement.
{"material": "amorphous Zn₆₃In₂₆Sn₁₁ oxide", "nominal_atomic_percent": {"In": 11.61, "O": 55.36, "Sn": 4.91, "Zn": 28.12}, "how_its_cells_were_made": "The learned potential PET-MAD-S 1.6 cooled 6 melts of about 103 atoms (starting temperature 2800 to 3300 K) at 61 to 73 K/ps, with its pressure corrected to DFT's, to 45% of their starting temperature, and then to 300 K in a few ps. VASP, in r²SCAN+rVV10 without spin, then relaxed each glass's atoms and volume at 0 K. Springs kept the hot anions from pairing. So fast a quench leaves more disorder than a real glass has, and the composition may really crystallise or unmix.", "cell": "Number 1 of 6. One cell's values scatter about the glass's.", "atoms_in_the_cell": {"In": 12, "O": 57, "Sn": 5, "Zn": 29}, "structure": {"method": "A learned potential's quench, last relaxed in r²SCAN+rVV10 by our DFT code.", "cubic_cell_side_angstrom": 10.806, "positions_angstrom": {"In": [[5.97, 8.5, 2.9], [7.28, 2.24, 2.14], [5.48, 0.21, 10.48], [2.02, 4.08, 3.29], [10.41, 1.28, 4.11], [3.63, 7.71, 8.94], [10.65, 9.59, 9.08], [7.77, 6.77, 5.43], [7.38, 8.19, 10.59], [5.33, 9.89, 5.86], [4.04, 5.68, 0.62], [6.23, 5.7, 8.46]], "O": [[9.33, 9.25, 10.62], [8.51, 4.09, 1.85], [1.94, 6.04, 2.37], [2.03, 3.57, 8.83], [5.01, 8.5, 7.48], [9.47, 7.49, 4.41], [1.48, 0.43, 4.63], [1.2, 0.36, 9.76], [4.21, 2.93, 6.45], [4.12, 8.23, 4.62], [6.64, 6.67, 3.69], [5.98, 5.8, 6.34], [3.03, 9.92, 2.45], [10.12, 8.37, 7.52], [6.37, 3.47, 3.75], [6.49, 0.61, 6.85], [7.76, 4.59, 9.54], [7.26, 8.84, 5.84], [7.71, 7.24, 8.67], [2.42, 6.53, 10.29], [5.78, 4.47, 1.17], [9.56, 3.15, 4.93], [5.88, 9.33, 0.93], [1.73, 3.57, 5.66], [3.47, 2.16, 3.73], [5.02, 3.93, 8.94], [8.0, 9.26, 2.68], [5.71, 10.4, 3.88], [3.55, 10.8, 6.4], [3.2, 3.76, 1.03], [8.19, 1.31, 3.74], [5.37, 1.5, 1.43], [9.62, 0.64, 8.45], [1.9, 8.89, 8.22], [6.99, 9.96, 9.36], [6.66, 1.85, 9.54], [8.9, 5.49, 6.66], [0.25, 8.16, 2.04], [8.52, 1.27, 0.79], [10.45, 6.13, 10.19], [7.04, 3.22, 6.81], [3.88, 4.9, 3.93], [1.26, 8.22, 5.17], [4.1, 1.34, 9.06], [10.17, 3.18, 7.54], [10.62, 0.32, 2.18], [0.43, 2.85, 2.74], [3.77, 9.67, 9.98], [1.62, 1.26, 7.36], [8.08, 6.74, 1.12], [4.43, 7.31, 1.88], [0.61, 5.74, 7.48], [9.49, 10.66, 5.47], [3.22, 6.3, 7.29], [0.24, 5.24, 4.23], [10.58, 3.04, 10.38], [5.24, 6.76, 9.96]], "Sn": [[2.75, 10.72, 8.43], [2.67, 1.74, 5.6], [0.43, 2.09, 8.79], [5.59, 2.22, 7.8], [10.66, 4.47, 6.07]], "Zn": [[7.03, 5.42, 2.31], [10.2, 8.88, 5.63], [2.88, 4.39, 7.21], [1.44, 7.4, 6.92], [3.48, 6.74, 3.47], [9.04, 10.29, 1.44], [7.64, 2.68, 5.06], [6.99, 8.83, 7.79], [9.02, 5.1, 0.18], [1.18, 9.87, 2.15], [2.54, 9.55, 4.62], [7.86, 10.27, 4.32], [3.86, 8.93, 0.98], [9.12, 7.69, 2.48], [0.94, 6.85, 0.78], [0.64, 7.06, 3.71], [8.25, 0.67, 9.8], [1.09, 5.15, 9.4], [8.46, 3.87, 7.93], [6.39, 3.53, 10.45], [4.31, 0.59, 2.87], [4.53, 7.07, 6.1], [8.43, 0.48, 6.94], [10.53, 1.99, 1.1], [4.64, 3.37, 2.49], [5.26, 4.29, 5.19], [3.44, 3.05, 10.07], [9.6, 6.64, 8.28], [9.8, 4.15, 3.2]]}}, "density": {"method": "The volume that VASP's r²SCAN+rVV10 gave after the learned potential's quench.", "known_error": "It was 4% from the measured density (root mean square) in 45 oxide glasses and dense films.", "g_per_cm3": 6.29}, "thermal_conductivity": {"method": "Calculated by the harmonic theory of Allen and Feldman, in r²SCAN+rVV10 without spin, by our plane-wave PAW DFT code. That relaxed the cell's atoms again at its volume, to 0.003 eV/Å, and found its force constants by perturbation theory, at 500 eV and Γ. They were interpolated to 4×4×4 wavevectors, with the long-ranged forces of the Born charges. A mode's diffusivity sums its couplings to the others by the heat flux, and we gave that sum's delta function a Gaussian's standard deviation of 0.93 meV, which is four spacings of the lower half of the modes. The modes have Bose–Einstein statistics, and the structure is frozen at every temperature. Anharmonicity, the long free paths of sound waves, any electrons' heat and a film's interfaces are left out.", "known_error": "It usually reads low, and it failed its check on films. For about 55 bulk oxide glasses at room temperature, it gave a median 0.8 of the measured value, and 0.65 to 1.1 for eight in ten. About a quarter of those were measured as diffusivities, which we multiplied by our own heat capacities. For 19 oxide and nitride films the median was 0.8 too, but that range was 0.5 to 1.6, and it predicted the changes between one laboratory's films no better than assuming none. In–Zn and In–Ga–Zn oxides read 0.45 to 0.75, and no oxide of Hf or Zr could be checked. Other temperatures are nearly unchecked, and the cold values can be much lower still, as Si₃N₄'s was at 100 K.", "at_300_k_w_per_m_k": 0.839, "along_x_y_and_z_at_300_k_w_per_m_k": [0.821, 0.869, 0.828], "by_temperature_w_per_m_k": {"100 K": 0.481, "150 K": 0.628, "200 K": 0.727, "250 K": 0.794, "300 K": 0.839, "400 K": 0.893, "500 K": 0.922, "600 K": 0.939}}, "dielectric_response": {"method": "Perturbation theory in r²SCAN+rVV10 by our DFT code, on a shifted 2×2×2 mesh, with the ions' part from the harmonic modes at Γ. One soft mode can dominate that part in a cell.", "known_error": "These weren't themselves checked against measurements. In 356 oxide cells both constants were a median 2% above those of a method in VASP, whose static constant erred by about 25% against measured oxides. That one was 1.6 to 1.8 times too high for five of nine films with much La or Zr, and only 0.4 to 0.6 of the four highest measured constants, those of Nb₂O₅, SrTa₂O₆, LaLuO₃ and a bismuth borate.", "electronic_dielectric_constant": 4.52, "static_dielectric_constant": 16.3, "mean_born_charges_e": {"In": 3.25, "O": -2.12, "Sn": 4.06, "Zn": 2.13}}, "run_times": ["r²SCAN+rVV10 relaxation, perturbation theory with a field and Allen–Feldman sums in our DFT code (103 atoms): 717 s on 16 vCPUs (AMD EPYC)."]}